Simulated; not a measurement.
{"series": "Ions by the loss of H from NHₙ, in the gas", "what_changes": "the number of H ligands, n", "about": "These values are gathered from the members' own records, and the series may have further members that aren't given here. A pair of members is compared in the methods that have both. The methods disagree on it if two put it in opposite orders, each by more than any stated margin, and it's otherwise too close to tell if one is within that margin. Signs are counted likewise. A percentage is null where the mean size is within the margin. Agreement between methods doesn't show that they're right.", "quantities": [{"quantity": "the threshold at 0 K of dissociative attachment, with the electron on what is lost, in eV", "methods_and_checks": ["A threshold is the least energy that an electron has to bring for the parts at rest, with no barrier or resonance calculated, and a negative one means that the step gives out energy. Single points in PySCF, in a triple-zeta basis with diffuse functions (quadruple zeta for CCSD(T)), on ωB97X-D3(BJ) structures, with a shared spin–orbit shift and, unless the value is vertical, zero-point energy. A member may never have been made. Each ion has the lowest form that any start reached. Other isomers weren't searched for, and may lie lower. Thresholds of attachment aren't checked against measurements."], "members": [{"member": "e⁻ + NH → N + H⁻", "ωB97M-V": 2.69, "PBE0-D3(BJ)": 2.89, "r²SCAN-D4": 2.75, "B2GP-PLYP-D3(BJ)": 2.84, "CCSD(T)": 2.61}, {"member": "e⁻ + NH2 → NH + H⁻", "ωB97M-V": 3.19, "PBE0-D3(BJ)": 3.32, "r²SCAN-D4": 3.28, "B2GP-PLYP-D3(BJ)": 3.38, "CCSD(T)": 3.22}, {"member": "e⁻ + NH3 → NH2 + H⁻", "ωB97M-V": 3.78, "PBE0-D3(BJ)": 3.83, "r²SCAN-D4": 3.68, "B2GP-PLYP-D3(BJ)": 3.94, "CCSD(T)": 3.81}], "agreement": {"margin": 0.05, "all methods": {"on_each_member's_sign": {"agree": 3, "disagree": 0}, "on_each_pair's_order": {"agree": 3, "disagree": 0}}, "PBE0-D3(BJ) against ωB97M-V": {"on_each_member's_sign": {"agree": 3, "disagree": 0}, "on_each_pair's_order": {"agree": 3, "disagree": 0}, "mean_difference": 0.127, "mean_absolute_difference_as_percent_of_the_mean_size": 3.9, "mean_absolute_difference_in_changes_between_members_as_percent_of_their_mean_size": 13.8}, "r²SCAN-D4 against ωB97M-V": {"on_each_member's_sign": {"agree": 3, "disagree": 0}, "on_each_pair's_order": {"agree": 3, "disagree": 0}, "mean_difference": 0.0167, "mean_absolute_difference_as_percent_of_the_mean_size": 2.6, "mean_absolute_difference_in_changes_between_members_as_percent_of_their_mean_size": 17.4}, "B2GP-PLYP-D3(BJ) against ωB97M-V": {"on_each_member's_sign": {"agree": 3, "disagree": 0}, "on_each_pair's_order": {"agree": 3, "disagree": 0}, "mean_difference": 0.167, "mean_absolute_difference_as_percent_of_the_mean_size": 5.2, "mean_absolute_difference_in_changes_between_members_as_percent_of_their_mean_size": 3.7}, "CCSD(T) against ωB97M-V": {"on_each_member's_sign": {"agree": 3, "disagree": 0}, "on_each_pair's_order": {"agree": 3, "disagree": 0}, "mean_difference": -0.00667, "mean_absolute_difference_as_percent_of_the_mean_size": 1.4, "mean_absolute_difference_in_changes_between_members_as_percent_of_their_mean_size": 10.1}}}, {"quantity": "the threshold at 0 K of dissociative ionisation, in eV", "methods_and_checks": ["A threshold is the least energy that an electron has to bring for the parts at rest, with no barrier or resonance calculated, and a negative one means that the step gives out energy. Single points in PySCF, in a triple-zeta basis with diffuse functions (quadruple zeta for CCSD(T)), on ωB97X-D3(BJ) structures, with a shared spin–orbit shift and, unless the value is vertical, zero-point energy. A member may never have been made. Each ion has the lowest form that any start reached. Other isomers weren't searched for, and may lie lower. The check that follows covers only the members that are marked as within it. On 16 measured thresholds of dissociative ionisation (of halomethanes, three hydrides and three carbonyls), ωB97M-V is off by a mean of 0.25 eV (2.1%), which passes the limit of 3% that was set beforehand, as do its trends."], "members": [{"member": "e⁻ + NH → N⁺ + H + 2 e⁻", "ωB97M-V": 17.98, "PBE0-D3(BJ)": 18.16, "r²SCAN-D4": 18.22, "B2GP-PLYP-D3(BJ)": 17.85, "CCSD(T)": 17.83}, {"member": "e⁻ + NH2 → NH⁺ + H + 2 e⁻", "note": "The methods disagree on the spin of NH⁺: the quartet is lower in PBE0-D3(BJ) and r²SCAN-D4, by up to 0.21 eV. The relaxed NH⁺ is taken as the doublet in every method. In the reference determinant of CCSD(T), NH⁺ is a mixture of spins (⟨S²⟩ is 1.07, against 0.75 for a pure doublet), which makes CCSD(T) less sure.", "ωB97M-V": 17.4, "PBE0-D3(BJ)": 17.6, "r²SCAN-D4": 17.59, "B2GP-PLYP-D3(BJ)": 17.41, "CCSD(T)": 17.42}, {"member": "e⁻ + NH3 → NH2⁺ + H + 2 e⁻", "note": "It's within the check.", "ωB97M-V": 15.65, "PBE0-D3(BJ)": 15.51, "r²SCAN-D4": 15.44, "B2GP-PLYP-D3(BJ)": 15.53, "CCSD(T)": 15.66}], "agreement": {"margin": 0.05, "all methods": {"on_each_member's_sign": {"agree": 3, "disagree": 0}, "on_each_pair's_order": {"agree": 3, "disagree": 0}}, "PBE0-D3(BJ) against ωB97M-V": {"on_each_member's_sign": {"agree": 3, "disagree": 0}, "on_each_pair's_order": {"agree": 3, "disagree": 0}, "mean_difference": 0.08, "mean_absolute_difference_as_percent_of_the_mean_size": 1.0, "mean_absolute_difference_in_changes_between_members_as_percent_of_their_mean_size": 14.6}, "r²SCAN-D4 against ωB97M-V": {"on_each_member's_sign": {"agree": 3, "disagree": 0}, "on_each_pair's_order": {"agree": 3, "disagree": 0}, "mean_difference": 0.0733, "mean_absolute_difference_as_percent_of_the_mean_size": 1.3, "mean_absolute_difference_in_changes_between_members_as_percent_of_their_mean_size": 19.3}, "B2GP-PLYP-D3(BJ) against ωB97M-V": {"on_each_member's_sign": {"agree": 3, "disagree": 0}, "on_each_pair's_order": {"agree": 3, "disagree": 0}, "mean_difference": -0.08, "mean_absolute_difference_as_percent_of_the_mean_size": 0.5, "mean_absolute_difference_in_changes_between_members_as_percent_of_their_mean_size": 6.0}, "CCSD(T) against ωB97M-V": {"on_each_member's_sign": {"agree": 3, "disagree": 0}, "on_each_pair's_order": {"agree": 3, "disagree": 0}, "mean_difference": -0.04, "mean_absolute_difference_as_percent_of_the_mean_size": 0.4, "mean_absolute_difference_in_changes_between_members_as_percent_of_their_mean_size": 7.3}}}, {"quantity": "the threshold at 0 K of dissociative attachment, with the electron on what remains, in eV", "methods_and_checks": ["A threshold is the least energy that an electron has to bring for the parts at rest, with no barrier or resonance calculated, and a negative one means that the step gives out energy. Single points in PySCF, in a triple-zeta basis with diffuse functions (quadruple zeta for CCSD(T)), on ωB97X-D3(BJ) structures, with a shared spin–orbit shift and, unless the value is vertical, zero-point energy. A member may never have been made. Each ion has the lowest form that any start reached. Other isomers weren't searched for, and may lie lower. Thresholds of attachment aren't checked against measurements."], "members": [{"member": "e⁻ + NH2 → NH⁻ + H", "ωB97M-V": 3.65, "PBE0-D3(BJ)": 3.68, "r²SCAN-D4": 3.66, "B2GP-PLYP-D3(BJ)": 3.64, "CCSD(T)": 3.63}, {"member": "e⁻ + NH3 → NH2⁻ + H", "ωB97M-V": 3.87, "PBE0-D3(BJ)": 3.87, "r²SCAN-D4": 3.83, "B2GP-PLYP-D3(BJ)": 3.81, "CCSD(T)": 3.81}], "agreement": {"margin": 0.05, "all methods": {"on_each_member's_sign": {"agree": 2, "disagree": 0}, "on_each_pair's_order": {"agree": 1, "disagree": 0}}, "PBE0-D3(BJ) against ωB97M-V": {"on_each_member's_sign": {"agree": 2, "disagree": 0}, "on_each_pair's_order": {"agree": 1, "disagree": 0}, "mean_difference": 0.015, "mean_absolute_difference_as_percent_of_the_mean_size": 0.4, "mean_absolute_difference_in_changes_between_members_as_percent_of_their_mean_size": 13.6}, "r²SCAN-D4 against ωB97M-V": {"on_each_member's_sign": {"agree": 2, "disagree": 0}, "on_each_pair's_order": {"agree": 1, "disagree": 0}, "mean_difference": -0.015, "mean_absolute_difference_as_percent_of_the_mean_size": 0.7, "mean_absolute_difference_in_changes_between_members_as_percent_of_their_mean_size": 22.7}, "B2GP-PLYP-D3(BJ) against ωB97M-V": {"on_each_member's_sign": {"agree": 2, "disagree": 0}, "on_each_pair's_order": {"agree": 1, "disagree": 0}, "mean_difference": -0.035, "mean_absolute_difference_as_percent_of_the_mean_size": 0.9, "mean_absolute_difference_in_changes_between_members_as_percent_of_their_mean_size": 22.7}, "CCSD(T) against ωB97M-V": {"on_each_member's_sign": {"agree": 2, "disagree": 0}, "on_each_pair's_order": {"agree": 1, "disagree": 0}, "mean_difference": -0.04, "mean_absolute_difference_as_percent_of_the_mean_size": 1.1, "mean_absolute_difference_in_changes_between_members_as_percent_of_their_mean_size": 18.2}}}]}